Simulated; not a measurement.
{"formula": "LiSmGe", "space_group": "P-62m", "property": "surface energy and work function", "of": {"face": "(1 0 -1 0)", "termination": "Sm, with Ge at 0.54 Å beneath it as cut"}, "method": {"name": "r²SCAN on a slab", "program": "our DFT code", "known_error": "In our r²SCAN tests, work functions were 0.2 eV too low on average and up to 0.7 (37 faces of 16 crystals), and five elements' mean surface energies within 21% of measurement; compounds' are untested."}, "notes": ["The surface stress is rough: in our test on one face of a metal, it went from 0.8 to 1.9 N/m with the mesh and the thickness.", "The cut breaks 12.9 Li–Sm (3.31 Å), 12.9 Sm–Ge (3.05 Å), 12.9 Sm–Sm (3.74 Å) and 6.4 Li–Ge (2.84 Å) bonds per nm², for the two new faces together.", "The slab is bare and stoichiometric. A learned potential (PET-OMat) chose its cut and starting positions, from which r²SCAN relaxed it. A reconstruction may have been missed, and no other thickness was tried.", "The remaining notes are on the crystal's structure and ground state.", "Sm is calculated as trivalent, with its 4f electrons held in the core, so their moment and levels are left out. Its PAW file is pslibrary's, regenerated with an added f projector that was set by agreement with VASP."], "caution": "The crystal's structure or ground state is in some doubt; see the notes after the results.", "values": {"surface_energy_J_per_m2": 1.25, "work_function_eV": 2.76, "tensile_surface_stress_averaged_over_directions_N_per_m": 0.2, "outer_atoms_move_out_from_slab_middle_A": {"Sm": -0.12}}, "structure": {"cell": {"a": 7.214, "c": 4.303}, "sites": [["Li", "3f", 0.2325, 0, 0], ["Sm", "3g", 0.5806, 0, 0.5], ["Ge", "1b", 0, 0, 0.5], ["Ge", "2c", "1/3", "2/3", 0]], "relaxed_in": "r²SCAN", "starting_structure": "a calculated one from the Materials Project", "slab": {"atoms": 27, "thickness_A": 18.7, "surface_cell": {"a": 4.3, "b": 7.21, "gamma": 90.0}}}, "ground_state": {"method": "r²SCAN", "program": "our DFT code", "energy_above_hull_meV_per_atom": 0, "magnetic_order_without_4f_moments": "none"}, "notes_on_the_results": {"notes": ["Another cut of this face gives 1.28 J/m², as the mean of its two sides.", "Another cut of this face gives 1.25 J/m², as the mean of its two sides.", "The remaining notes are on the crystal's structure and ground state.", "The ground state's bands, in r²SCAN, touch or overlap only slightly, and that functional can close a real gap."]}, "run_times": {"this_property": ["The learned potential PET-OMat, first guess at the structure, which DFT may not use (9 atoms): 6 s on 4 vCPUs (Intel Xeon).", "The learned potential PET-OMat, screening and relaxations of candidate slabs, 3 runs (at most 112 atoms): from 21 s (1 face) to 2.6 min (11 faces) on 16 vCPUs, summing to 3.7 min.", "Our DFT code, r²SCAN relaxation in a fixed cell, 6 runs (cell with vacuum): from 21 s (27 atoms, 25 k-points, 5 steps) to 15 min (72 atoms, 15 k-points, 21 steps) on 16 vCPUs (AMD EPYC), summing to 19 min.", "Our DFT code, r²SCAN single point, 7 runs: from 48 s (27 atoms, 104 k-points, cell with vacuum) to 3.9 min (72 atoms, 28 k-points, cell with vacuum) on 16 vCPUs (AMD EPYC), summing to 11 min.", "Our DFT code, r²SCAN single point, 3 runs (9 atoms): from 28 s (1,024 k-points) to 86 s (1,176 k-points) on 4 vCPUs (AMD EPYC), summing to 3.2 min.", "Our DFT code, r²SCAN single point with band energies, 2 runs (cell with vacuum): 66 s (36 atoms, 49 k-points, bands at 13 k-points) and 6.5 min (72 atoms, 28 k-points, bands at 17 k-points) on 16 vCPUs (AMD EPYC).", "Together these used 11 vCPU-hours.", "These runs were for 6 cuts of its faces together."]}}